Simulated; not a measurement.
{"formula": "NdBi2O4Br", "space_group": "P4/mmm", "property": "point defect", "of": {"defect": "Br vacancy"}, "method": {"name": "r²SCAN supercell at one k-point, searched from several starting structures in PBEsol, corrected for its size, and set against HSE06's band edges", "program": "VASP 6.6.1, with our DFT code for the band edges and the permittivity, and pydefect 0.10.1 for the correction", "known_error": "Seven anion vacancies' levels were 0.6 eV from measured ones on average; formation energies were 0.5 eV off for Schottky and Frenkel pairs, nearly all in halides, and a like calculation of neutral oxygen vacancies was 0.8 eV off."}, "notes": ["Charges from +1 to −1 were calculated, in a supercell of 64 atoms whose images lie 11.2 Å apart. There, at one mean-value k-point, away from Γ, VASP relaxed five defect structures with PBEsol, and then, with r²SCAN, the best at each charge that the defect held. A relaxation stops, often at its first step in the second functional, once it is predicted to gain under 4 meV more in the first or 8 meV in the second, and that gain is counted. One that runs out of steps may have up to 50 meV left. The size correction (after Kumagai and Oba) uses a static permittivity of 15 to 35 by axis.", "The competing phases have Nd only as trivalent, so a real phase with another valence could raise the defect's least cost.", "The remaining notes are on the crystal's structure and ground state.", "Nd is calculated as trivalent, with its 4f electrons held in the core, so their moment and levels are left out. Its PAW file is pslibrary's, regenerated with an added f projector that was set by agreement with VASP.", "The gap in r²SCAN is typically 20 to 30% too narrow, by our tests.", "With spin–orbit coupling a gap in r²SCAN is usually too narrow, so it needn't be nearer the real one than the gap without.", "The ground state's values with spin–orbit coupling are our DFT code's without it, plus the changes that VASP finds in r²SCAN, since our DFT code can't add it with our PAW files that hold 4f electrons in the core."], "caution": "The crystal's structure or ground state is in some doubt; see the notes after the results.", "values": {"host_band_gap_eV": 2.14, "stable_charges": [1, 0], "transition_levels": [{"charges": "+1/0", "above_valence_band_eV": 2.13, "below_conduction_band_eV": 0.01, "kind": "shallow donor"}], "formation_energy_with_fermi_level_at_valence_band_top_eV": {"+1": -1.65, "0": 0.48}, "formation_energy_with_fermi_level_in_mid_gap_eV": -0.58, "growth_for_these_energies": {"favours_the_defect": "most", "chemical_potentials_from_elements_at_0_K_eV": {"Br": -2.06}, "in_equilibrium_with": ["elemental Bi", "solid Nd₃Bi₅O₁₂ (structure by analogy)"]}, "opposite_growth": {"chemical_potentials_from_elements_at_0_K_eV": {"Br": -1.08}, "in_equilibrium_with": ["Br₂ gas at 1000 K and 1 bar"], "adds_to_formation_energy_eV": 0.98}}, "structure": {"cell": {"a": 3.945, "c": 9.344}, "sites": [["Nd", "1a", 0, 0, 0], ["Bi", "2h", 0.5, 0.5, 0.272], ["O", "4i", 0, 0.5, 0.1571], ["Br", "1b", 0, 0, 0.5]], "relaxed_in": "r²SCAN", "starting_structure": "a measured one from the Crystallography Open Database"}, "ground_state": {"method": "r²SCAN", "program": "our DFT code", "energy_above_hull_meV_per_atom": 0, "magnetic_order_without_4f_moments": "none"}, "notes_on_the_results": {"notes": ["Aligned by the mean electrostatic potential, HSE06's valence-band top lies 0.41 eV below r²SCAN's, and its conduction-band bottom 0.12 eV above r²SCAN's, whose gap is 1.61 eV with the supercell's settings. These values leave out spin–orbit coupling, which narrows the ground state's gap by 0.17 eV. The 4f electrons of Nd are held in the core, so any band edge, level or trapping that they would bring is left out. Unless it is said below, a deep level stays put while those edges move, so its depth changes by that edge's shift.", "The level (+1/0) is shallow: no deeper state of its electron was found by a search that began in PBEsol, and a hydrogen-like model with a calculated band mass of 0.28 free-electron masses binds it by under 0.01 eV.", "At a charge of +1, its 8 nearest Bi (at first 3.51 Å away) move about 0.05 Å outwards, its 8 nearest O (at first 3.76 Å away) move by under 0.05 Å on average, and its 4 nearest Br (at first 3.95 Å away) move about 0.1 Å inwards.", "Br₂ and O₂ are taken as no richer than at 1000 K and 1 bar, and all else is at 0 K. With the Fermi level less than 1.65 eV above the valence-band top its energy is below zero, so it would form until it had pushed the Fermi level back.", "The remaining notes are on the crystal's structure and ground state.", "The ground state's band edges weren't searched for again with spin–orbit coupling, so its gap with that may be too wide."]}, "run_times": {"this_property": ["Our DFT code, r²SCAN single point, 2 runs (8 atoms): 5 s (64 k-points) and 6 s (256 k-points) on 4 vCPUs (Intel Xeon).", "Our DFT code, HSE06 single point with band energies (8 atoms, 64 k-points, bands at 1 k-point): 20 s on 16 vCPUs (Intel Xeon).", "Our DFT code, r²SCAN single point with band energies (8 atoms, 128 k-points, bands at 4 k-points): 5 s on 4 vCPUs (AMD EPYC).", "Our DFT code, r²SCAN DFPT Γ-point phonons, permittivity and Born charges with their ground state (8 atoms, 100 k-points, 400-point k-mesh for the field's response in a reduced basis, 1,176-point k-mesh for the sum of the electric susceptibility): 61 s on 16 vCPUs (AMD EPYC).", "pydefect, finite-size charge corrections, 4 runs: 2 s each on 4 vCPUs (Intel Xeon), summing to 8 s.", "Its runs, timed or not, include those on the perfect crystal, and any on an element, but not those behind its hull of competing phases."]}}